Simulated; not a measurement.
{"formula": "Ag2ZnGeS4", "space_group": "I-4", "property": "point defect", "of": {"defect": "Ge on Zn's site"}, "method": {"name": "r²SCAN supercell at one k-point, searched from several starting structures in PBEsol, corrected for its size, and set against HSE06's band edges", "program": "VASP 6.6.1, with our DFT code for the band edges and the permittivity, and pydefect 0.10.1 for the correction", "known_error": "This sort of defect wasn't checked systematically, but donors' levels deeper than 0.1 eV were 0.4 eV from measured ones on average, and anion vacancies' 0.6 eV; formation energies were 0.5 eV off for Schottky and Frenkel pairs, nearly all in halides, and a like calculation of neutral oxygen vacancies was 0.8 eV off."}, "notes": ["Charges from +2 to 0 were calculated, in a supercell of 48 atoms whose images lie 10.5 Å apart. There, at one mean-value k-point, away from Γ, VASP relaxed eleven defect structures with PBEsol, and then, with r²SCAN, the best at each charge that the defect held. A relaxation stops, often at its first step in the second functional, once it is predicted to gain under 4 meV more in the first or 8 meV in the second, and that gain is counted. One that runs out of steps may have up to 50 meV left. The size correction (after Kumagai and Oba) uses a static permittivity of 9.1 to 9.2 by axis.", "Only the nearest neighbours are listed, so longer bonds may be left out.", "The remaining notes are on the crystal's structure and ground state.", "r²SCAN puts Cu's and Ag's filled d levels too high, so such a compound's gap is typically 0.6 to 1.1 eV too narrow, and can close."], "caution": "Some of these results are doubtful; see the notes after them.", "values": {"host_band_gap_eV": 2.16, "stable_charges": [2, 0], "further_charges_may_be_stable": true, "transition_levels": [{"charges": "+2/0", "above_valence_band_eV": 1.03, "below_conduction_band_eV": 1.13}], "formation_energy_with_fermi_level_at_valence_band_top_eV": {"+2": -1.12, "+1": -0.09, "0": 0.93}, "formation_energy_with_fermi_level_in_mid_gap_eV": 0.93, "growth_for_these_energies": {"favours_the_defect": "most", "chemical_potentials_from_elements_at_0_K_eV": {"Ge": 0.0, "Zn": -1.47}, "in_equilibrium_with": ["elemental Ag", "solid GeS₂ from the Materials Project"]}, "opposite_growth": {"chemical_potentials_from_elements_at_0_K_eV": {"Ge": -1.44, "Zn": -1.96}, "in_equilibrium_with": ["elemental S", "solid ZnS from the Materials Project", "solid Ag₈GeS₆ from the Materials Project"], "adds_to_formation_energy_eV": 0.95}, "capture_of_a_carrier": {"charge_before": 2, "captures": "electron", "zero_phonon_line_eV": 1.12, "relaxation_energy_eV": 0.53, "mean_phonon_energy_meV": 29, "huang_rhys_factor": 18.5, "classical_barrier_to_nonradiative_capture_eV": 0.16, "emission_peak_if_radiative_eV": 0.58, "emission_width_at_300_K_eV": 0.41}}, "structure": {"cell": {"a": 5.743, "c": 10.414}, "sites": [["Ag", "2a", 0, 0, 0], ["Ag", "2c", 0, 0.5, 0.25], ["Zn", "2b", 0, 0, 0.5], ["Ge", "2d", 0, 0.5, 0.75], ["S", "8g", 0.2101, 0.2598, 0.6275]], "relaxed_in": "r²SCAN", "starting_structure": "a calculated one from the Materials Project"}, "ground_state": {"method": "r²SCAN", "program": "our DFT code", "energy_above_hull_meV_per_atom": 0, "magnetic_order": "none"}, "notes_on_the_results": {"notes": ["Aligned by the mean electrostatic potential, HSE06's valence-band top lies 0.48 eV below r²SCAN's, and its conduction-band bottom 0.22 eV above r²SCAN's, whose gap is 1.45 eV with the supercell's settings. Unless it is said below, a deep level stays put while those edges move, so its depth changes by that edge's shift.", "The level (+2/0) takes more than one electron at once, but there the charge +1 lies 0.01 eV higher, so near that a negative U isn't shown.", "At a charge of +2, it has 4 S at 2.26 Å, where Zn had 4 S at 2.33 Å. At a charge of 0, it has 3 S at 2.44 Å and 2 Ag at 2.76 to 2.88 Å, where Zn had 4 S at 2.33 Å (of which 1 S is now 3.63 Å away), and lies 1.6 Å off the site.", "At a charge of +2 the defect can capture an electron from the conduction-band bottom, which frees 1.12 eV. The atoms then move, by 3.8 amu^½ Å in mass-weighted distance, and give 0.53 eV to phonons, so the emission peaks at 0.58 eV. Of that relaxation, 0.08 eV is the correction for the cell's size, mostly for the ions' polarisation beyond it. The motion and its forces are only those within the cell. By the forces that set off that motion, the phonons' mean energy is 29 meV, and so the Huang–Rhys factor is 19. That makes the band 0.29 eV wide at half its height in the cold, and 0.41 eV at 300 K. The two states' parabolas cross 0.16 eV up, which is the classical barrier to capture without light. Any error in HSE06's gap passes into these energies. This capture is at the level (+2/+1), 1.04 eV above the valence-band top and 1.12 eV below the conduction-band bottom. That isn't among the levels above, since the state at a charge of +1 misses being stable by 0.01 eV where it comes nearest. In that state, with one unpaired electron and 79% of the atoms' spin on one Ge and four S, it has 4 S at 2.43 Å, where Zn had 4 S at 2.33 Å. Stiff modes rule the phonons' mean energy, so the Huang–Rhys factor is a lower bound. In our tests in GaN, this method's emission peaks were 0.15 to 0.9 eV too low.", "No run was made at a negative charge, since the search stops where PBEsol shows no level of the defect's own for more electrons, so such a state isn't ruled out.", "With the Fermi level less than 0.56 eV above the valence-band top its energy is below zero, so it would form until it had pushed the Fermi level back."]}, "run_times": {"this_property": ["Our DFT code, r²SCAN single point (8 atoms, 4×4×4 k-mesh): 9 s on 4 vCPUs (Intel Xeon Platinum 8375C).", "Our DFT code, HSE06 single point with band energies (8 atoms, 5×5×5 k-mesh, bands at 2 k-points): 73 s on 16 vCPUs (AMD EPYC).", "Our DFT code, r²SCAN single point with band energies (8 atoms, 5×5×5 k-mesh, bands at 4 k-points): 8 s on 4 vCPUs (AMD EPYC).", "Our DFT code, r²SCAN DFPT Γ-point phonons, permittivity and Born charges with their ground state (8 atoms, 128 k-points, further k-points of its own for the field's response): 2.9 min on 4 vCPUs (Intel Xeon Platinum 8375C).", "pydefect, finite-size charge corrections, 11 runs: 2 to 3 s each on 4 vCPUs, summing to 23 s.", "Its runs, timed or not, include those on the perfect crystal, and any on an element, but not those behind its hull of competing phases."]}}